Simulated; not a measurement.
{"formula": "C14H14BrFO", "space_group": "P1", "property": "band gap", "method": {"name": "HSE06, without phonons or spin–orbit coupling, but for the values that name the coupling", "program": "dft", "known_error": "In our tests on crystals of molecules or rare-gas atoms, HSE06's gap was 2 to 4.6 eV narrower than our G₀W₀'s and 3.8 narrower than one measured band gap, though 0.3 above one edge of absorption."}, "notes": ["Coordinates of k are in the reciprocal axes of the conventional cell."], "values": {"band_gap_eV": 4.28, "gap_type": "direct", "valence_top_at": "zone-boundary point k = (0.5, 0.5, 0)", "conduction_bottom_at": "zone-boundary point k = (0.5, 0.5, 0)", "least_direct_gap_eV": 4.28, "band_gap_with_spin_orbit_eV": 4.28}, "structure": {"cell": {"a": 5.475, "b": 9.231, "c": 12.375, "alpha": 70.73, "beta": 90.5, "gamma": 82.15}, "sites": [["C", "1a", 0, 0, 0], ["C", "1a", -0.0056, 0.3042, 0.6235], ["C", "1a", 0.0517, 0.4816, 0.7352], ["C", "1a", 0.082, 0.9343, 0.9184], ["C", "1a", 0.0676, 0.8214, 0.4939], ["C", "1a", 0.1091, 0.9032, 0.37], ["C", "1a", 0.1539, 0.4435, 0.2831], ["C", "1a", 0.1688, 0.5899, 0.6648], ["C", "1a", 0.1855, 0.6486, 0.5382], ["C", "1a", 0.2195, 0.5228, 0.1616], ["C", "1a", 0.283, 0.2812, 0.3414], ["C", "1a", 0.3702, 0.8804, 0.3361], ["C", "1a", 0.4536, 0.6283, 0.5032], ["C", "1a", 0.4762, 0.7075, 0.3751], ["C", "1a", 0.4967, 0.494, 0.1391], ["C", "1a", 0.5272, 0.5424, 0.0135], ["C", "1a", 0.5611, 0.272, 0.3254], ["C", "1a", 0.6088, 0.3233, 0.1985], ["C", "1a", 0.5963, 0.2077, 0.7529], ["C", "1a", 0.6399, 0.6516, 0.9413], ["C", "1a", 0.6811, 0.8403, 0.0463], ["C", "1a", 0.6747, 0.1449, 0.6693], ["C", "1a", 0.7208, 0.319, 0.7715], ["C", "1a", 0.7598, 0.7702, 0.9654], ["C", "1a", 0.8007, 0.9543, 0.0645], ["C", "1a", 0.8715, 0.1925, 0.6038], ["C", "1a", 0.9213, 0.3698, 0.7073], ["C", "1a", 0.9606, 0.8206, 0.9014], ["H", "1a", 0.0239, 0.7696, 0.8374], ["H", "1a", 0.0569, 0.4749, 0.8245], ["H", "1a", 0.0761, 0.5849, 0.5005], ["H", "1a", 0.1539, 0.3369, 0.5752], ["H", "1a", 0.1155, 0.4755, 0.1078], ["H", "1a", 0.154, 0.8824, 0.5431], ["H", "1a", 0.1492, 0.6464, 0.1367], ["H", "1a", 0.2365, 0.9712, 0.8678], ["H", "1a", 0.2074, 0.2065, 0.3004], ["H", "1a", 0.2404, 0.2428, 0.4314], ["H", "1a", 0.3761, 0.937, 0.2438], ["H", "1a", 0.3757, 0.6516, 0.3271], ["H", "1a", 0.4812, 0.9384, 0.3788], ["H", "1a", 0.4431, 0.1698, 0.8042], ["H", "1a", 0.5244, 0.5044, 0.5278], ["H", "1a", 0.5284, 0.2494, 0.1588], ["H", "1a", 0.5684, 0.676, 0.5522], ["H", "1a", 0.5191, 0.8096, 0.0934], ["H", "1a", 0.5973, 0.5645, 0.1742], ["H", "1a", 0.6524, 0.1534, 0.3677], ["H", "1a", 0.6397, 0.3459, 0.3658], ["H", "1a", 0.6441, 0.6512, 0.8537], ["H", "1a", 0.669, 0.6936, 0.3536], ["H", "1a", 0.6617, 0.3669, 0.8377], ["H", "1a", 0.7394, 1.0075, 0.1271], ["H", "1a", 0.8066, 0.3083, 0.1856], ["H", "1a", 0.8703, 0.8343, 0.5071], ["H", "1a", 0.9318, 0.1408, 0.5399], ["O", "1a", 0.0017, 0.5083, 0.3298], ["O", "1a", 0.9407, 0.9849, 0.3036], ["Br", "1a", 0.1555, 0.1635, 0.0179], ["Br", "1a", 0.5199, -0.0183, 0.6502], ["F", "1a", 0.29, 0.6734, 0.7154], ["F", "1a", 0.4203, 0.4496, 0.9664]], "relaxed_in": "r²SCAN+rVV10", "starting_structure": "a measured one from the Crystallography Open Database"}, "ground_state": {"method": "r²SCAN+rVV10", "program": "dft", "energy_above_hull_meV_per_atom": 183, "band_gap_eV": 3.45, "magnetic_order": "none"}, "notes_on_the_results": {"notes": ["The conduction bands are as low at the zone-boundary point k = (0, 0.5, 0), to within 0.01 eV.", "Spin–orbit coupling doesn't change the gap in r²SCAN on this structure, and so is taken not to change HSE06's.", "The remaining notes are on the crystal's structure and ground state.", "Its volume ends 8% smaller than in the measured structure from which it began. The calculation leaves out thermal and zero-point expansion."]}, "run_times": {"this_property": ["HSE06 single point with band energies (62 atoms, 12 k-points, bands at 5 k-points): 29 s on 32 vCPUs (Intel Xeon).", "r²SCAN single point, 2 runs (62 atoms): 18 s (24 k-points) and 53 s (80 k-points) on 16 vCPUs (Intel Xeon).", "r²SCAN single point with band energies, 3 runs (62 atoms, 24 k-points): from 17 s (bands at 15 k-points) to 35 s (bands at 81 k-points) on 16 vCPUs, summing to 83 s.", "r²SCAN+SOC single point with band energies (62 atoms, 24 k-points, with a search for the band edges over many further k-points): 2.0 min on 16 vCPUs (Intel Xeon).", "Together these used 89 vCPU-minutes.", "Of these, the runs added for a study of the band edges with spin–orbit coupling (methods run: r²SCAN, r²SCAN+SOC) used 74 vCPU-minutes.", "A calculation may also rest on runs that weren't added for it."]}}